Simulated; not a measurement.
{"formula": "ScZr2Zn", "space_group": "Cm", "property": "relaxed structure and formation energy", "method": {"name": "r²SCAN", "program": "dft", "known_error": "On alloys and other crystals with few anions or none in our tests, it missed measured formation enthalpies by 0.05 eV per atom and volumes by 1.5% on average. Its competing phases and elements may have used any of our builds. Put on one zero, their energies agreed within 0.13 meV per atom in nine of ten, but about one magnetic run in fifty ended in another state."}, "notes": ["A learned potential took the relaxation's first steps, and DFT finished it. No distortion of lower symmetry was looked for, except any that an order of spins or orbitals brings, so the crystal may be unstable against one.", "The hull is built from a list of measured and predicted phases of these elements, in the same method. Most of those were relaxed by a learned potential and then loosely by DFT, which in a few left the potential's cell as it was.", "In our tests the cohesive energies of 22 transition metals missed by 0.4 eV per atom on average, and a compound carries its elements' errors in proportion.", "The states at the Fermi level are averaged over about 0.1 eV.", "A label such as Zr1 counts that element's sites, in the structure's order.", "The formation energy is relative to hcp Sc (ferromagnetic in r²SCAN, unlike the real metal; the moments lower that metal by about 40 meV per Sc atom), ω-Zr (lower in r²SCAN than its usual form) and hcp Zn.", "Our list of phases has no other structure of this formula, so none was compared."], "structure": {"cell": {"a": 10.983, "b": 3.243, "c": 5.21, "beta": 115.16}, "sites": [["Sc", "2a", 0, 0, 0], ["Zr", "2a", 0.2186, 0, 0.632], ["Zr", "2a", 0.4451, 0, 0.4496], ["Zn", "2a", 0.7257, 0, 0.0986]], "relaxed_in": "r²SCAN", "before_relaxation": {"source": "a calculated one from the Alexandria database", "space_group": "Cm", "cell": {"a": 11.004, "b": 3.228, "c": 5.266, "beta": 115.41}, "sites": [["Sc", "2a", 0, 0, 0], ["Zr", "2a", 0.2222, 0, 0.6279], ["Zr", "2a", 0.4528, 0, 0.4575], ["Zn", "2a", 0.7298, 0, 0.0968]]}}, "values": {"formation_energy_eV_per_atom": -0.117, "energy_above_hull_meV_per_atom": 88, "cohesive_energy_eV_per_atom": 4.34, "band_gap_eV": 0.0, "states_at_fermi_level_per_eV_per_atom": 0.79, "unenhanced_sommerfeld_coefficient_mJ_per_K2_per_mol_of_atoms": 1.87, "density_g_per_cm3": 5.79, "volume_Å3_per_atom": 21.0, "magnetic_order": "none", "dimensions_of_bonding": 3, "is_polar": true, "nearest_neighbours_Å": {"Sc–Zn": 2.82, "Zr–Zn": 2.83}, "neighbours": {"Sc": "3 Zn (2 at 2.82 and 1 at 3.26 Å), 8 Zr at 3.11 to 3.65 Å and 2 Sc at 3.24 Å", "Zr1": "4 Zn (2 at 2.90 and 2 at 3.25 Å), 5 Zr (1 at 3.02, 2 at 3.18 and 2 at 3.24 Å) and 4 Sc (1 at 3.14, 2 at 3.29 and 1 at 3.65 Å)", "Zr2": "3 Zn (2 at 2.83 and 1 at 3.47 Å), 5 Zr (1 at 3.02, 2 at 3.18 and 2 at 3.24 Å) and 4 Sc (2 at 3.11 and 2 at 3.12 Å)", "Zn": "3 Sc (2 at 2.82 and 1 at 3.26 Å), 7 Zr (4 at 2.83 to 2.90 and 3 at 3.25 to 3.47 Å) and 2 Zn at 3.24 Å [anticuboctahedron]"}, "lowest_mixture_of_other_formulas": [{"formula": "ScZr8", "space_group": "P6/mmm", "share_of_atoms": 0.5, "formation_energy_eV_per_atom": -0.02, "structure_is_by_analogy": true}, {"formula": "ScZn", "space_group": "Pm-3m", "share_of_atoms": 0.389, "formation_energy_eV_per_atom": -0.407, "structure_is_from": "the Materials Project"}, {"formula": "ZrZn", "space_group": "Pm-3m", "share_of_atoms": 0.111, "formation_energy_eV_per_atom": -0.322, "structure_is_from": "the Materials Project"}], "energy_above_that_mixture_meV_per_atom": 88}, "notes_on_the_results": {"notes": ["No lower state came from starting with parallel or opposed spins."]}, "run_times": {"relaxation_and_ground_state": ["The learned potential PET-MAD, first guess at the structure, which DFT may not use (4 atoms): 13 s on 4 vCPUs (AMD EPYC).", "r²SCAN single point, 10 runs: from 6 s (4 atoms, 480 k-points, light settings) to 27 s (8 atoms, 192 k-points, spin-polarised, light settings) on 4 vCPUs (AMD EPYC), summing to 1.9 min.", "r²SCAN single point, 2 runs (8 atoms, spin-polarised, light settings): 10 s (192 k-points) and 12 s (240 k-points) on 16 vCPUs (AMD EPYC).", "r²SCAN relaxation, 2 runs (4 atoms): 7 s (480 k-points, 6 steps) and 23 s (2,640 k-points, 5 steps) on 16 vCPUs (AMD EPYC).", "r²SCAN single point with band energies (4 atoms, 512 k-points, bands at 719 k-points): 6 s on 16 vCPUs (AMD EPYC).", "Together these used 24 vCPU-minutes."]}}